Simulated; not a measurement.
{"property": "migration barrier of a dopant or an impurity", "host": "In2O3", "host_structure": "bixbyite", "guest": "La", "defect": "interstitial La", "charge": 3, "unpaired_electrons": 0, "choice_of_charge": "Only this charge was tried. It needn't be the stable one at a given Fermi level.", "definition": "The highest point of the lowest path that was found on which the guest can travel without end in at least one direction, counted from the defect's lowest form (a form is a relaxed local minimum), at a fixed charge and spin. As for diffusion in equilibrium, the path needn't pass through that form, though a guest that starts there has to get out of it first. The guest may take a host atom's site while that atom stays beside it (within 3.3 Å for the lowest form, unless the path has a lower one, and about 4.7 Å on the way, or 0.3 Å more in the larger cell). It leaves out the energy to form the defect, and any trapping at others.", "method": "Plane-wave PAW DFT in our DFT code, on the host's r²SCAN lattice, with the supercell fixed and all atoms free. Forms were relaxed from many starts and joined by climbing-image elastic bands, in r²SCAN at 420 eV, in 80 sites with one mean-value k-point. The search then went on from its low forms and hops in 320 sites with one mean-value k-point. In all it took 191 relaxations and 149 bands in r²SCAN. r²SCAN's barrier is from single points on the deciding structures, at 520 eV with 2×2×2 k-points. HSE06's adds to each of those the change from r²SCAN to HSE06 in the 80-site cell, where both relaxed the forms and the bands. HSE06 had no search of its own. The barrier has no spin polarisation. Single points at 420 eV, with the searches' k-points, then tested the lowest form and the highest saddle against r²SCAN's triplet and, if that lay under 2.5 eV above, against a start with opposite spins. Warnings about magnetism can come from those. A charged cell has a uniform background, and no correction, which would nearly cancel in a barrier. There is no zero-point, thermal, spin–orbit or added dispersion term.", "known_errors": "Against measured barriers of interstitials, r²SCAN missed 13 in covalent semiconductors, mostly silicon, by 0.11 eV on average (at worst 0.75 too low); 5 of H, Li and He in TiO₂, SnO₂ and In₂O₃ by 0.42 eV on average (at worst 1.15 too low); and 10 loosely measured ones, most in nitrides, by 0.43 eV on average (at worst 1.15 too low). HSE06 did about as well. None was of a halogen or in HfO₂, ZrO₂ or Al₂O₃, and a measured barrier can include trapping or be along a harder direction. The search can miss a lower form or path. A second one, with other random starts and twice the effort, moved 3 of 97 barriers by over 0.1 eV. VASP, on the same structures, came within 0.02 eV of 18 r²SCAN barriers of closed-shell defects in hosts with a gap, on average, and 0.11 at worst.", "migration_barrier_eV": {"r2SCAN": 2.27, "HSE06": 2.1}, "r2SCAN_barrier_is_for_travel": "in all three dimensions", "directions": {"about": "These are r²SCAN's as relaxed, and those by extent count from form A. Directions and planes are in the conventional cell, and stand for their equivalents, which together may span more dimensions than one path does. All but the lowest had a lighter search, and so are upper bounds.", "r2SCAN_barriers_by_extent_of_travel_eV": {"in all three dimensions": 2.28}}, "path": {"about": "Structures and energies here are r²SCAN's as relaxed, before the final single points, and energies count from form A. A letter stands for all of a form's copies by symmetry, and a hop may be taken either way. Up to five of the lowest forms are listed, with those on the path. Other atoms than those named may lie well off their sites.", "forms": {"A": {"r2SCAN_energy_eV": 0.0, "is": "La between the sites, with a displaced In atom 3.1 Å from it. Nearest to the guest are 3 O at 2.26 Å."}, "B": {"r2SCAN_energy_eV": 0.8, "is": "La 0.5 Å from a site of In, with a displaced In atom 3.0 Å from it. Nearest to the guest are 6 O at 2.23 to 2.62 Å."}, "C": {"r2SCAN_energy_eV": 1.5, "is": "La between the sites. Nearest to the guest are 3 O at 2.32 Å, 3 O at 2.61 to 2.62 Å, 3 In at 2.86 Å and at least 3 O at 2.89 Å."}, "D": {"r2SCAN_energy_eV": 1.56, "is": "La 0.5 Å from a site of In, with a displaced In atom 3.0 Å from it. Nearest to the guest are 6 O at 2.23 to 2.62 Å."}, "E": {"r2SCAN_energy_eV": 1.63, "is": "La between the sites. Nearest to the guest are 2 O at 2.24 to 2.26 Å and 3 O at 2.49 to 2.57 Å."}, "F": {"r2SCAN_energy_eV": 1.71, "is": "La between the sites, with a displaced In atom 3.1 Å from it. Nearest to the guest are 3 O at 2.19 to 2.34 Å and 2 O at 2.67 to 2.68 Å."}}, "hops": [{"hop": 1, "between": ["A", "F"], "largest_moves": "In by 1.8 Å, La by 1.7 Å and In by 1.6 Å", "r2SCAN_energies_along_it_eV": [0.0, 0.39, 1.1, 1.89, 2.28, 2.14, 1.84, 1.71], "is_the_highest": true}, {"hop": 2, "between": ["F", "F"], "largest_moves": "La by 2.3 Å", "r2SCAN_energies_along_it_eV": [1.71, 1.82, 2.02, 2.05, 2.02, 1.82, 1.71]}], "a_sequence_of_hops_that_repeats": [1, 2, 1], "at_the_highest_saddle": "Nearest to the guest are 5 O at 2.19 to 2.43 Å and 1 O at 2.67 Å."}, "r2SCAN_as_relaxed_by_sites_in_the_supercell_eV": {"80": 2.31, "320": 2.28, "80, for the larger cell's form and saddle": 2.42}, "structures": {"about": "The cells are the host's r²SCAN ones. The atoms are those within 4.5 Å of the guest, in Å from it, as r²SCAN relaxed them. The saddle needn't lie beside the lowest form.", "space_group": "Ia-3 (206)", "conventional_cell_ang": [[10.157, 0.0, 0.0], [0.0, 10.157, 0.0], [0.0, 0.0, 10.157]], "supercell_ang": [[-10.157, 10.157, 10.157], [10.157, -10.157, 10.157], [10.157, 10.157, -10.157]], "lowest_form": ["La 0.00 0.00 0.00", "O 1.86 -0.85 0.97", "O -0.97 1.86 0.86", "O -0.86 -0.97 -1.86", "O -0.29 1.98 -2.02", "O 2.03 -0.29 -1.98", "O 1.98 2.03 0.29", "O -0.63 -2.82 0.31", "O -2.82 -0.30 0.63", "O -0.30 -0.63 2.82", "In 1.80 1.81 -1.80", "In -2.37 -2.01 -0.75", "In 0.75 -2.37 2.01", "In -2.01 0.75 2.38", "In -1.92 0.61 -2.93", "In 2.93 -1.92 -0.61", "In 0.62 2.93 1.93", "In 0.68 -1.56 -3.26", "In -1.56 3.26 -0.68", "In 3.26 0.68 1.57", "O 1.67 -3.02 -2.07", "O -3.02 2.07 -1.67", "O 2.07 1.67 3.03", "O 2.10 -3.52 0.69", "O -3.52 -0.69 -2.10", "O -0.69 2.10 3.52", "In 0.66 -4.39 -0.67", "In -4.39 0.68 -0.66", "In 0.68 0.66 4.39"], "highest_saddle": ["La 0.00 0.00 0.00", "O -0.28 2.14 -0.40", "O 2.31 -0.18 -0.06", "O 0.15 -0.59 -2.32", "O -2.35 -0.55 0.26", "O -0.39 -0.52 2.34", "O 0.02 -2.65 -0.33", "In 1.75 -1.86 -1.54", "In -1.53 -2.23 1.36", "In -1.86 1.84 -1.93", "In 1.28 0.88 2.94", "O -0.08 2.40 2.76", "In -1.40 3.19 1.17", "O -2.70 0.07 -2.66", "O -2.92 2.41 -0.26", "O -0.24 2.34 -3.09", "In 1.27 0.84 -3.59", "O 2.51 -0.73 2.90", "In 0.92 3.55 -1.48", "O 2.39 2.26 -2.30", "O 2.82 -2.92 0.03", "O 2.87 -0.51 -2.83", "In -3.50 -1.61 -1.30", "In 3.76 0.85 -1.35", "O 0.02 -3.33 2.40", "O -2.79 1.88 2.37", "In -1.54 0.85 3.73", "In 3.75 -1.33 1.16", "In -3.96 0.89 0.87", "In -1.29 -1.26 -3.86", "In 0.84 -1.88 3.76", "O -2.80 -3.30 0.02", "O 2.84 2.25 2.40", "In 1.22 -4.21 0.83", "O -2.28 -2.75 -2.71"]}, "warnings_in_any_run_including_those_set_aside": {"cutoff_below_recommended": "The cutoff of 420 eV is below the recommended 500 eV.", "neb_end_point": "The first end point is at least 1.113 eV higher than another geometry on the same side of the energy maximum, so the barrier from this end point is underestimated.", "lost_moment": "An atom or the cell lost its initial magnetic moment."}, "run_times": ["a first look at one charge, with several r²SCAN relaxations side by side, in our DFT code (81 atoms): 179 s on 16 vCPUs (AMD EPYC).", "a stretch of the search, which is many r²SCAN relaxations and elastic bands, in our DFT code, 3 runs (81 atoms): 2,530 to 6,128 s each on 16 vCPUs (AMD EPYC).", "r²SCAN single point, in our DFT code, 2 runs (81 atoms): 20 to 21 s each on 16 vCPUs (AMD EPYC).", "a stretch of the search, which is many r²SCAN relaxations and elastic bands, in our DFT code, 5 runs (321 atoms): 1,040 to 6,829 s each on 32 vCPUs (AMD EPYC).", "r²SCAN single point, at the higher cutoff and on the finer mesh, in our DFT code, 6 runs (321 atoms): 625 to 807 s each on 16 vCPUs (AMD EPYC).", "relaxations in r²SCAN and then in HSE06, in our DFT code (81 atoms): 93 s on 16 vCPUs (AMD EPYC).", "elastic bands in r²SCAN and then in HSE06, with their ends' relaxations, in our DFT code, 5 runs (81 atoms): 341 to 409 s each on 16 vCPUs (AMD EPYC).", "HSE06 single point, in our DFT code (81 atoms): 53 s on 16 vCPUs (AMD EPYC).", "r²SCAN single points that test a closed shell against spin-polarised states, in our DFT code (321 atoms): 630 s on 32 vCPUs (AMD EPYC).", "r²SCAN single points that test a closed shell against spin-polarised states, in our DFT code, 2 runs (81 atoms): 46 to 54 s each on 16 vCPUs (AMD EPYC)."]}